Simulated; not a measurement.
{"formula": "Dy2S3", "space_group": "Pnma", "property": "the gap in a hybrid whose exact exchange follows the crystal's screening at every distance", "method": {"name": "a range-separated dielectric-dependent hybrid, starting from the crystal as relaxed in r²SCAN", "program": "dft", "run_in": "DD-RSH-CAM", "in_general": "DD-RSH-CAM (Chen et al., 2018, Phys. Rev. Materials 2, 073803) has full exact exchange at short range, and at long range a share 1/ε∞, by r²SCAN. Elements beyond Ni bring spin–orbit coupling, except beside some lanthanides. Zero-point motion is omitted. On 37 semiconductors without O or Cu, at measured cells, its mean error was 0.16 eV, and plain HSE06's 0.22. Many oxides' gaps are 0.5 to 1 eV too wide. The DFT code gives the permittivity, the screening and the levels. Our own scripts fit the range, and find the band edges, taking levels between the k-mesh's points from a like hybrid of shorter range.", "caveats": ["Our PAW files hold the 4f electrons of Dy in the core, as those of a trivalent ion, so its 4f moments and levels are left out unless a method treats that shell by name."]}, "notes": ["The DFT code calculated the crystal as relaxed in r²SCAN, with no atom moved, and made its orbitals self-consistent in the dielectric-dependent hybrid DD-RSH-CAM. Here its share of exact exchange falls from 100% at short range to 13.8% at long range, and the rest is PBE's. The share is half way down when two electrons are 0.36 Å apart.", "The 4f electrons of Dy are held in the core, so this is the gap between the other bands, and any 4f level inside it is missed. The hybrid's stated error wasn't measured on such crystals.", "The DFT code can't include spin–orbit coupling with that core."], "values": {"band_gap_by_DD-RSH-CAM_in_eV": 1.66, "excess_of_the_least_direct_gap_over_the_band_gap_by_DD-RSH-CAM_in_eV": 0.03, "electronic_permittivity_by_r²SCAN": 7.24, "inverse_range_of_the_screening_in_Å⁻¹": 1.31}, "structure": {"cell": {"a": 7.303, "b": 3.876, "c": 15.158}, "sites": [["Dy", "4c", 0.1392, 0.25, 0.2049], ["Dy", "4c", 0.2661, 0.25, 0.9575], ["S", "4c", 0.0105, 0.25, 0.3927], ["S", "4c", 0.1521, 0.25, 0.7816], ["S", "4c", 0.377, 0.25, 0.5679]], "relaxed_in": "r²SCAN", "starting_structure": "a measured one from the Crystallography Open Database"}, "notes_on_the_results": {"notes": ["The share at long range is the inverse of the electronic permittivity, which by perturbation theory in r²SCAN is 7.24, the mean of the principal values 7.17, 7.17 and 7.39.", "The inverse range, μ = 1.31 Å⁻¹, is fitted to the screening, as calculated at 1786 wavevectors in the random-phase approximation on r²SCAN's bands.", "Band gap in DD-RSH-CAM, without spin–orbit coupling: 1.66 eV, indirect, from a point near k = (0.4, 0, 0) to Γ. The least direct gap is 1.69 eV, at Γ. Here k is in the reciprocal axes of the conventional cell."]}, "run_times": {"this_calculation": ["r²SCAN DFPT permittivity and Born charges with their ground state (20 atoms, 48 k-points, 384-point k-mesh for the field's response in a reduced basis): 3.3 min on 16 vCPUs (AMD EPYC).", "RPA@r²SCAN dielectric matrix at one q-point with its ground state (20 atoms, 2 k-points, 1,790 empty bands, 150 eV screening cutoff): 37 s on 16 vCPUs (AMD EPYC).", "DD-RSH-CAM single point (20 atoms, 32 k-points): 1.8 min on 32 vCPUs (AMD EPYC).", "DD-RSH-CAM's screened stand-in single point with band energies (20 atoms, 32 k-points, bands at 4 k-points): 2.7 min on 32 vCPUs (AMD EPYC).", "Together these used 3.5 vCPU-hours."]}}